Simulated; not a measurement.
{"material": "amorphous SiO₂/largely crystalline HfO₂ with an oxide layer of 75% Sn and 25% Mo", "family": "dipole layers between amorphous silica and largely crystalline hafnia", "design": {"dopant": "Sn", "codopant": "Mo", "share": 25}, "added_cations_1e14_per_cm2": {"Mo": 1.81, "Sn": 5.44}, "method": "Learned potentials made this structure. NEP89 quenched the two films, and PET-MAD relaxed them, and then, with every mass set to 25 u, melted the middle of the stack at 5000 K, held it at 3200 K for 4.5 ps, cooled it to 1400 K in 9 ps and then to 100 K, and relaxed it. r²SCAN at 500 eV (PAW, Γ point, dipole correction) then relaxed it for up to 12 steps, towards 0.12 eV/Å. Atoms tagged 0 stayed where the potentials put them, and those tagged 2 moved as one body. The undoped stacks' and crystalline oxides' values were calculated beforehand in the DFT code, with the same PAW files. A threshold shift is the vacuum step of a blank, which is the same stack with a layer of HfO₂, less this stack's.", "check_against_measurements": "This method missed its check: for six elements, differences between mean shifts were 0.32 V off, where 0.25 was allowed and predicting no change gives 0.44. That supports a large change's direction, and not its size. The other quantities are unchecked. No measured shift was compared for Mo. No measured shift was compared for Sn.", "limits": "There is no silicon channel, gate metal or fixed charge, and the layer was put at the interface by hand. The potentials have no explicit long-range electrostatics. PET-MAD's energies favour large dipoles more than r²SCAN's do, so it probably exaggerates differences between layers. The slab's free faces can set its gap. The melt's height is fixed by an assumed volume for each oxide, which the added thickness mostly repeats.", "note": "This is one small glass. Its step scatters from glass to glass by 0.6 to 1.2 V, depending on the layer, so only the mean of many is a prediction. A state's shares are as the DFT code divides it among the atoms, and another division would give other shares.", "zero_of_the_shifts": "The blank only adds HfO₂ to HfO₂, which should shift nothing, yet its vacuum step lies 0.26 ± 0.05 V from that of the stack with no layer, for an unknown cause. So the zero of these shifts is unsure by about that much, and those from the blank were mostly more negative than the measured ones. This layer's mean shift is negative from the blank and positive from the stack with no layer, so the calculation doesn't show which way it moves a threshold.", "threshold_shift_of_all_cells_V": {"mean": -0.128, "standard_error": 0.074, "cells": 120, "mean_from_the_stack_with_no_layer": 0.146}, "r2SCAN": {"vacuum_step_hafnia_less_silica_eV": -1.486, "slab_gap_eV": 1.262, "highest_filled_state_shares": {"O": 0.95, "Si": 0.0, "Hf": 0.04, "Sn": 0.01, "Mo": 0.0}, "lowest_empty_state_shares": {"O": 0.51, "Si": 0.02, "Hf": 0.0, "Sn": 0.47, "Mo": 0.0}, "threshold_shift_V": -0.204, "largest_force_left_eV_per_angstrom": 1.287, "dopants": {"Mo": {"effective_coordination_number": 4.23, "oxygen_bond_angstrom": 1.787, "share_of_its_oxygens_on_Si": 0.25, "share_of_its_oxygens_on_Hf": 0.5}, "Sn": {"effective_coordination_number": 5.16, "oxygen_bond_angstrom": 2.047, "share_of_its_oxygens_on_Si": 0.34, "share_of_its_oxygens_on_Hf": 0.69}}, "Si_O_Si_bridges": 42, "oxygens_on_one_Si": 13, "O_O_bonds": 0}, "structure_from_the_learned_potentials": {"cell_angstrom": [10.5, 10.5, 30.0], "elements": "O O O O O O O O O Si O O Si Si O Si Si Si O O O O O O O Si O O O O O Si O O O O O O O O O O Si Si Si O Si O O O Si O O O Si Si O O Si Si Si O Si O Si Si O O Si O Si Si O Hf O O O O O O O Hf Hf O O O Hf Hf O Hf O O O Hf Hf O Hf O O O Hf O O O O O O Hf O O O O Hf O O Hf O Hf Hf O O O O Hf O Hf O O O O O Hf O Hf Hf O Hf Hf O Hf O Hf O O O O Sn Sn O O O O O O O Sn Mo Sn O O O O Sn O O O Mo Sn O O", "tags": "10010001001010111010110111011000110111100011001000000010111011111011000022212112122111212112221111111212121121222111112212211211122222122122212211111111111111111111111111", "positions_angstrom": [[0.522, 0.596, 10.154], [7.977, 2.748, 7.019], [0.426, 9.484, 7.602], [2.918, 7.586, 11.753], [2.584, 2.646, 5.892], [4.185, 0.449, 6.353], [9.515, 9.741, 5.415], [1.482, 5.626, 9.939], [2.039, 4.202, 7.918], [7.746, 1.691, 8.215], [1.029, 9.416, 12.013], [6.371, 1.012, 7.758], [2.042, 0.822, 9.694], [0.568, 9.525, 5.975], [10.409, 2.594, 15.489], [5.482, 5.692, 9.592], [0.891, 4.74, 11.177], [9.56, 9.828, 8.389], [7.174, 9.435, 10.086], [1.297, 8.131, 5.478], [8.534, 6.157, 10.262], [2.594, 2.028, 10.679], [8.597, 4.931, 5.778], [8.192, 4.31, 12.152], [7.568, 2.254, 9.733], [2.699, 2.735, 12.167], [0.085, 3.268, 6.39], [7.579, 2.666, 15.137], [6.096, 7.11, 9.171], [8.351, 9.051, 7.634], [9.152, 0.88, 8.219], [5.559, 10.349, 7.011], [9.064, 8.942, 12.126], [10.441, 5.779, 12.032], [2.138, 6.81, 7.654], [2.85, 9.994, 10.247], [9.796, 9.029, 9.764], [4.268, 2.438, 12.517], [10.483, 3.436, 10.844], [9.245, 4.48, 8.362], [2.243, 1.184, 8.044], [7.773, 6.522, 7.729], [8.833, 5.716, 11.789], [4.534, 7.255, 11.806], [9.147, 3.828, 6.854], [1.614, 5.299, 5.595], [1.349, 3.023, 14.872], [8.038, 7.598, 5.392], [1.598, 0.23, 5.642], [6.657, 4.666, 8.989], [1.607, 3.85, 6.4], [4.051, 5.562, 8.912], [10.165, 6.702, 6.758], [6.602, 9.758, 5.871], [7.769, 9.76, 11.602], [1.216, 6.734, 6.318], [3.58, 9.855, 12.885], [5.167, 7.503, 13.246], [5.876, 8.64, 9.536], [2.69, 1.112, 6.475], [9.052, 1.921, 14.843], [2.269, 4.282, 11.933], [10.222, 9.862, 11.115], [4.94, 8.509, 10.824], [2.616, 9.222, 11.718], [8.066, 5.465, 8.909], [5.113, 5.835, 11.187], [7.922, 6.712, 12.711], [8.619, 6.443, 6.356], [5.19, 9.317, 8.243], [2.451, 5.576, 8.666], [8.099, 9.102, 6.022], [5.616, 3.968, 22.79], [4.146, 7.468, 24.178], [2.851, 2.221, 24.553], [6.943, 2.21, 20.918], [5.293, 9.218, 24.603], [4.23, 5.466, 20.362], [7.116, 7.4, 18.927], [8.146, 3.97, 22.6], [10.087, 7.815, 19.758], [6.733, 5.718, 23.081], [1.482, 2.221, 23.078], [1.667, 2.188, 20.917], [4.808, 3.986, 14.862], [4.688, 0.137, 19.515], [1.483, 9.22, 23.076], [3.467, 7.289, 17.052], [0.044, 2.218, 24.604], [3.024, 0.632, 20.516], [9.691, 6.837, 14.954], [2.852, 9.223, 24.55], [2.85, 5.724, 24.552], [4.146, 0.468, 24.18], [5.52, 2.232, 19.239], [2.411, 5.492, 16.692], [0.293, 2.164, 19.28], [5.518, 2.269, 17.17], [1.837, 9.451, 20.956], [1.804, 0.567, 18.818], [2.918, 4.0, 20.424], [2.896, 7.47, 22.593], [7.317, 9.263, 20.755], [5.291, 5.717, 24.603], [3.817, 3.351, 18.632], [8.1, 5.721, 24.557], [7.092, 0.756, 18.771], [6.031, 9.23, 18.843], [0.366, 3.971, 22.791], [1.619, 5.642, 20.949], [0.367, 7.47, 22.79], [0.044, 9.22, 24.603], [9.397, 7.47, 24.183], [1.791, 7.67, 18.392], [9.857, 0.101, 19.347], [5.09, 9.323, 14.128], [6.562, 4.041, 19.12], [8.28, 0.651, 20.45], [4.145, 3.967, 24.181], [8.146, 0.47, 22.599], [6.976, 5.766, 20.979], [8.102, 2.222, 24.558], [8.148, 7.469, 22.599], [0.628, 5.968, 19.27], [4.198, 2.328, 20.814], [6.734, 2.22, 23.083], [6.771, 2.229, 12.257], [1.623, 7.6, 15.64], [9.562, 2.224, 20.961], [2.896, 0.47, 22.594], [5.618, 0.47, 22.791], [9.399, 0.468, 24.182], [0.367, 0.47, 22.787], [1.481, 5.721, 23.077], [5.643, 5.886, 19.152], [5.293, 2.219, 24.608], [6.734, 9.219, 23.08], [8.292, 7.281, 20.516], [5.62, 7.469, 22.79], [9.396, 3.969, 24.185], [8.102, 9.222, 24.556], [6.902, 0.899, 16.491], [2.894, 3.97, 22.596], [0.043, 5.72, 24.606], [7.055, 5.982, 15.366], [9.088, 2.927, 18.676], [8.234, 3.817, 20.342], [5.432, 1.246, 11.037], [8.749, 0.618, 15.783], [10.385, 5.832, 17.279], [1.121, 4.68, 14.604], [6.312, 9.587, 16.996], [7.174, 8.67, 14.69], [4.794, 5.64, 17.317], [6.468, 10.09, 12.474], [8.744, 2.532, 11.489], [0.813, 6.071, 15.782], [0.886, 9.266, 19.237], [5.65, 0.766, 14.838], [4.588, 7.833, 18.671], [9.355, 5.481, 20.137], [9.366, 1.847, 13.289], [5.864, 2.631, 13.964], [2.439, 2.788, 16.026], [4.158, 8.495, 15.701], [1.788, 2.312, 13.467], [7.937, 7.108, 14.488], [4.045, 3.784, 16.671], [1.237, 3.992, 19.06], [8.849, 0.501, 11.194]]}, "structure_after_r2SCAN": {"cell_angstrom": [10.5, 10.5, 30.0], "elements": "O O O O O O O O O Si O O Si Si O Si Si Si O O O O O O O Si O O O O O Si O O O O O O O O O O Si Si Si O Si O O O Si O O O Si Si O O Si Si Si O Si O Si Si O O Si O Si Si O Hf O O O O O O O Hf Hf O O O Hf Hf O Hf O O O Hf Hf O Hf O O O Hf O O O O O O Hf O O O O Hf O O Hf O Hf Hf O O O O Hf O Hf O O O O O Hf O Hf Hf O Hf Hf O Hf O Hf O O O O Sn Sn O O O O O O O Sn Mo Sn O O O O Sn O O O Mo Sn O O", "tags": "10010001001010111010110111011000110111100011001000000010111011111011000022212112122111212112221111111212121121222111112212211211122222122122212211111111111111111111111111", "positions_angstrom": [[0.622, 0.627, 10.172], [7.977, 2.748, 7.019], [0.426, 9.484, 7.602], [3.052, 7.763, 11.886], [2.584, 2.646, 5.892], [4.185, 0.449, 6.353], [9.515, 9.741, 5.415], [1.445, 5.717, 9.916], [2.039, 4.202, 7.918], [7.746, 1.691, 8.215], [1.146, 9.53, 12.036], [6.371, 1.012, 7.758], [2.1, 0.95, 9.675], [0.568, 9.525, 5.975], [10.403, 2.666, 15.422], [5.48, 5.719, 9.607], [0.818, 4.86, 11.142], [9.56, 9.828, 8.389], [7.219, 9.513, 10.045], [1.297, 8.131, 5.478], [8.518, 6.201, 10.241], [2.58, 2.236, 10.575], [8.597, 4.931, 5.778], [8.054, 4.334, 12.096], [7.626, 2.322, 9.692], [2.556, 2.881, 12.071], [0.085, 3.268, 6.39], [7.595, 3.006, 15.064], [6.087, 7.144, 9.194], [8.351, 9.051, 7.634], [9.152, 0.88, 8.219], [5.559, 10.349, 7.011], [9.138, 9.001, 12.12], [10.336, 5.827, 12.033], [2.138, 6.81, 7.654], [3.052, 10.237, 10.352], [9.861, 9.071, 9.785], [4.077, 2.569, 12.587], [10.452, 3.525, 10.819], [9.245, 4.48, 8.362], [2.243, 1.184, 8.044], [7.773, 6.522, 7.729], [8.738, 5.748, 11.761], [4.67, 7.394, 11.909], [9.147, 3.828, 6.854], [1.614, 5.299, 5.595], [1.282, 3.143, 14.694], [8.038, 7.598, 5.392], [1.598, 0.23, 5.642], [6.657, 4.666, 8.989], [1.607, 3.85, 6.4], [4.051, 5.562, 8.912], [10.165, 6.702, 6.758], [6.602, 9.758, 5.871], [7.882, 9.815, 11.507], [1.216, 6.734, 6.318], [3.777, 10.121, 12.849], [5.289, 7.686, 13.367], [5.924, 8.684, 9.525], [2.69, 1.112, 6.475], [9.012, 2.115, 14.754], [2.196, 4.439, 11.926], [10.322, 9.924, 11.113], [5.066, 8.635, 10.894], [2.729, 9.369, 11.748], [8.066, 5.465, 8.909], [5.138, 5.962, 11.23], [7.79, 6.756, 12.624], [8.619, 6.443, 6.356], [5.19, 9.317, 8.243], [2.451, 5.576, 8.666], [8.099, 9.102, 6.022], [5.392, 4.414, 22.51], [3.922, 7.914, 23.898], [2.626, 2.667, 24.273], [6.719, 2.6, 20.618], [5.068, 9.664, 24.323], [3.979, 5.885, 20.012], [6.91, 7.864, 18.616], [7.921, 4.415, 22.32], [9.834, 8.227, 19.447], [6.508, 6.164, 22.801], [1.258, 2.667, 22.798], [1.445, 2.596, 20.621], [4.807, 4.471, 14.616], [4.473, 0.565, 19.24], [1.259, 9.666, 22.796], [3.207, 7.556, 16.917], [-0.18, 2.664, 24.324], [2.795, 1.05, 20.259], [9.636, 6.946, 14.643], [2.627, 9.668, 24.27], [2.625, 6.17, 24.272], [3.922, 0.914, 23.9], [5.277, 2.638, 18.994], [2.284, 5.659, 16.538], [0.094, 2.556, 18.999], [5.36, 2.703, 16.868], [1.607, 9.874, 20.665], [1.574, 0.963, 18.535], [2.689, 4.421, 20.153], [2.672, 7.916, 22.313], [7.046, 9.704, 20.453], [5.067, 6.163, 24.323], [3.608, 3.707, 18.354], [7.876, 6.167, 24.277], [6.871, 1.1, 18.446], [5.777, 9.63, 18.554], [0.142, 4.416, 22.511], [1.38, 6.05, 20.659], [0.143, 7.916, 22.51], [-0.18, 9.666, 24.323], [9.173, 7.915, 23.903], [1.548, 8.023, 18.16], [9.625, 0.495, 19.1], [5.382, 9.392, 14.543], [6.356, 4.44, 18.875], [8.071, 1.07, 20.199], [3.921, 4.413, 23.901], [7.922, 0.915, 22.319], [6.723, 6.253, 20.686], [7.878, 2.667, 24.278], [7.923, 7.914, 22.319], [0.366, 6.359, 19.024], [3.982, 2.752, 20.556], [6.509, 2.666, 22.803], [6.56, 2.294, 12.128], [1.523, 7.748, 15.385], [9.357, 2.66, 20.69], [2.672, 0.916, 22.314], [5.394, 0.916, 22.511], [9.174, 0.914, 23.902], [0.143, 0.915, 22.507], [1.257, 6.167, 22.797], [5.475, 6.302, 18.916], [5.068, 2.664, 24.328], [6.51, 9.665, 22.8], [8.052, 7.744, 20.248], [5.396, 7.914, 22.51], [9.172, 4.415, 23.905], [7.877, 9.668, 24.276], [6.785, 1.348, 16.354], [2.669, 4.416, 22.317], [-0.181, 6.166, 24.326], [7.138, 6.003, 15.364], [8.819, 3.221, 18.41], [8.031, 4.209, 20.076], [5.106, 0.899, 12.139], [8.581, 0.838, 15.655], [10.222, 6.072, 17.009], [1.0, 4.773, 14.428], [5.985, 10.026, 16.605], [7.292, 8.75, 14.86], [4.658, 6.034, 17.063], [6.631, 10.071, 12.511], [8.713, 2.598, 11.343], [0.731, 6.212, 15.562], [0.65, 9.666, 18.964], [5.63, 1.092, 14.45], [4.373, 8.258, 18.436], [9.081, 5.904, 19.851], [9.228, 2.031, 13.202], [5.965, 3.164, 13.843], [2.507, 2.988, 15.694], [3.941, 8.734, 15.594], [1.577, 2.378, 13.282], [7.887, 7.148, 14.402], [3.924, 4.191, 16.415], [0.999, 4.383, 18.785], [8.94, 0.564, 11.177]]}, "run_times": ["melt and quench of 2 cells with the learned potential PET-MAD, 64 runs (170 atoms): 3,435 to 5,877 s each on 4 vCPUs (AMD EPYC, Intel Xeon).", "r²SCAN relaxation, 128 runs (170 atoms): 149 to 1,060 s each on 16 vCPUs (AMD EPYC, Intel Xeon).", "HSE06 single point, 3 runs (170 atoms): 478 to 799 s each on 16 vCPUs (AMD EPYC, Intel Xeon)."]}